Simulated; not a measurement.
{"formula": "PrNiO3", "space_group": "Pnma", "property": "optical response and colour of a metal", "method": {"name": "r²SCAN+U (U = 2.4 eV on Ni)", "program": "our DFT code", "known_error": "In our tests on 21 metals, its reflectance near 633 nm missed the measured one by 4 percentage points in the median, but by 19 to 28 in copper, TiN and AuAl₂, and in an earlier test by 38 in VN."}, "notes": ["The spectrum is that of independent particles, without local fields or spin–orbit coupling. The free electrons' damping isn't calculated, but taken as 0.1 eV. The transitions between bands are smeared by 0.1 eV, and their lifetimes, which would smooth peaks and dips, are left out.", "A reflectance is a flat surface's at normal incidence, and the colour is that of its mirror reflection in daylight. They and ε are means over polarisations. The film is free-standing and has that mean ε, and the sunlight is AM1.5G. The sphere is far smaller than the wavelength, and a value for a range is a mean over photon energy. The dip is the lowest clear local minimum from 390 to 750 nm, and its place is only rough.", "These are the figures of the magnetic order that is given, and can change much with that order. The plasma energy and colour can be far off if the moments are false. The 4f electrons of Pr are held in the core, so every transition from or to them is missing.", "The lowest plasmon is taken as the first energy at which ε₁ rises through zero with an ε₂ under 2, or under 5 if that zero is sharp.", "The remaining notes are on the crystal's structure and ground state.", "Pr is calculated as trivalent, with its 4f electrons held in the core, so their moment and levels are left out. Its PAW file is pslibrary's, regenerated with an added f projector that was set by agreement with VASP.", "r²SCAN+U can choose the wrong magnetic order, or give one to a crystal that really has none."], "caution": "The crystal's structure or ground state is in some doubt; see the notes after the results.", "structure": {"cell": {"a": 5.386, "b": 7.661, "c": 5.454}, "sites": [["Pr", "4c", 0.0267, 0.25, 0.494], ["Ni", "4a", 0, 0, 0], ["O", "4c", 0.4946, 0.25, 0.5675], ["O", "8d", 0.2261, 0.537, 0.727]], "relaxed_in": "r²SCAN+U (U = 2.4 eV on Ni)", "starting_structure": "a measured one from the Crystallography Open Database"}, "values": {"unscreened_plasma_energy_of_free_electrons_eV": 2.81, "least_unscreened_plasma_energy_over_polarisations_eV": 2.71, "polarisation_of_plasmon_and_onset": "none, as they are those of the mean ε", "lowest_plasmon_eV": null, "interband_onset_eV": null, "reflectance_percent": {"450 nm": 12, "550 nm": 15, "633 nm": 21, "650 nm": 23}, "permittivity_at_633_nm": {"ε1": 0.95, "ε2": 3.6}, "dip_in_reflectance": {"wavelength_nm": 480, "reflectance_percent": 11}, "interband_ε2": {"0.5 eV": 4.2, "0.75 eV": 5.0, "1 eV": 7.4, "1.25 eV": 8.0, "1.5 eV": 5.6, "2 eV": 3.3, "3 eV": 2.9, "5 eV": 1.2}, "colour_CIELAB": {"L*": 46, "a*": 10, "b*": 7, "C*": 12}, "sunlight_absorbed_by_an_opaque_piece_percent": 71, "daylight_through_a_10_nm_film_percent": 75, "width_of_hyperbolic_range_eV": 0.0, "absorption_of_a_small_sphere_in_water_um2_per_um3": {"400 to 700 nm": 17, "700 to 1350 nm": 17}, "mean_interband_ε2_from_800_to_2500_nm": 6.3}, "ground_state": {"method": "r²SCAN+U", "program": "our DFT code", "energy_above_hull_meV_per_atom": 0, "magnetic_order_without_4f_moments": "ferromagnetic"}, "notes_on_the_results": {"notes": ["The free electrons' plasma energy is 2.81 eV (2.9 along a, 2.7 along b and 2.8 along c). The mean ε₁ first rises through zero at 0.92 eV, but with an ε₂ of 7.4 that is too damped to count as a plasmon. The mean ε has no plasmon up to 24 eV.", "Up to 8 eV, the mean ε₂ of the transitions between bands has local peaks of 8.2 at 1.2 eV and 3.2 at 3.6 eV. It is already over 1 at 0.3 eV, the lowest energy that is looked at, so no onset is given.", "At 633 nm, depending on the polarisation, it reflects 19% along a, 22% along b and 23% along c, a contrast of 4 points.", "Between 0.5 and 5 eV, a small sphere of it in water absorbs with its most prominent peak at 3.80 eV, where its cross-section for each volume is 28 μm² per μm³ and ε is 2.3 + 2.9i. The sphere's plasmon needs ε₁ near −3.5 and a small ε₂.", "From 0.87 eV to 1.77 eV, ε₁ is negative for one polarisation and positive for another. But to count as hyperbolic it has to be larger in size than ε₂ in both, and no such range is 0.05 eV wide. Within that stretch it comes nearest at 0.93 eV, where ε is −1.4 + 8.3i along a, 1.3 + 7.3i along b and 0.80 + 6.9i along c.", "The remaining notes are on the crystal's structure and ground state.", "The crystal comes out as a metal with its U, which suits insulators: a U favours moments, and an order of charges or orbitals that would open a gap can be missed."]}, "run_times": {"this_property": ["Our DFT code, r²SCAN+U single point with independent-particle optics (20 atoms, 392 k-points, 114 empty bands, spin-polarised): 4.2 h on 16 vCPUs (AMD EPYC)."]}}